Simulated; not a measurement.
{"formula": "Fe9Al15O32", "space_group": "C2", "property": "a calculation that gave no result", "of": {"calculation": "a Mössbauer calculation", "settings": {"element": "Fe"}}, "method": {"name": "a Mössbauer calculation, for the crystal as relaxed in r²SCAN+U (U = 2.5 eV on Fe)", "program": "dft"}, "notes": ["The remaining notes are on the crystal's structure and ground state.", "In our tests on oxides, the gap in r²SCAN with a U missed measured ones by 0.5 eV on average, and was about as often too wide as too narrow.", "r²SCAN+U can choose the wrong magnetic order, or give one to a crystal that really has none.", "With a U, an order of the d orbitals can distort a crystal far more than it really does."], "structure": {"cell": {"a": 10.041, "b": 5.774, "c": 19.167, "beta": 100.48}, "sites": [["Fe", "2a", 0, 0, 0], ["Fe", "4c", 0.0305, 0.5056, 0.095], ["Fe", "4c", 0.0337, 0.0064, 0.5928], ["Fe", "4c", 0.212, 0.0122, 0.157], ["Fe", "4c", 0.2229, 0.5134, 0.6563], ["Al", "2b", 0, 0.5054, 0.5], ["Al", "4c", 0.0064, 0.2648, 0.7495], ["Al", "4c", 0.0057, 0.7647, 0.7485], ["Al", "4c", 0.1218, 0.5099, 0.3754], ["Al", "4c", 0.1309, 0.0089, 0.8736], ["Al", "4c", 0.2439, 0.5154, 0.2506], ["Al", "4c", 0.2499, 0.2522, 0.0007], ["Al", "4c", 0.2497, 0.2559, 0.4995], ["O", "4c", 0.0375, 0.0139, 0.1929], ["O", "4c", 0.0474, 0.5144, 0.6906], ["O", "4c", 0.0596, 0.5162, 0.2001], ["O", "4c", 0.0726, 0.0154, 0.6983], ["O", "4c", 0.0736, 0.2876, 0.4415], ["O", "4c", 0.0736, 0.7269, 0.4425], ["O", "4c", 0.0796, 0.2279, 0.9388], ["O", "4c", 0.0808, 0.7805, 0.9367], ["O", "4c", 0.1709, 0.2945, 0.3085], ["O", "4c", 0.1707, 0.7322, 0.3099], ["O", "4c", 0.1823, 0.2309, 0.8084], ["O", "4c", 0.183, 0.7947, 0.807], ["O", "4c", 0.1851, 0.5046, 0.5509], ["O", "4c", 0.1913, 0.0001, 0.0522], ["O", "4c", 0.2028, 0.5032, 0.0579], ["O", "4c", 0.2092, 0.0069, 0.5591]], "relaxed_in": "r²SCAN+U (U = 2.5 eV on Fe)", "starting_structure": "a calculated one from the Materials Project"}, "ground_state": {"method": "r²SCAN+U", "program": "dft", "energy_above_hull_meV_per_atom": 5, "magnetic_order": "antiferromagnetic"}, "notes_on_the_results": {"notes": ["It was stopped before it finished.", "The remaining notes are on the crystal's structure and ground state.", "The crystal's relaxation began in space group C2/m with 56 atoms in the primitive cell, and didn't keep that symmetry."]}, "run_times": {"this_calculation": ["r²SCAN single point, with its SCF unconverged, 2 runs (112 atoms, spin-polarised): 28 min (15 k-points) and 4.6 h (96 k-points) on 16 vCPUs (Intel Xeon).", "r²SCAN single point (112 atoms, 15 k-points, spin-polarised): 27 min on 32 vCPUs (Intel Xeon).", "r²SCAN single point, out of memory (112 atoms, 96 k-points, spin-polarised): 4 s on 32 vCPUs (Intel Xeon).", "r²SCAN single point, unfinished (112 atoms, 96 k-points, spin-polarised): 5.0 h on 16 vCPUs (Intel Xeon).", "Together these used 175 vCPU-hours."]}}